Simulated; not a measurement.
{"molecule": "ReO3(OMe)", "what": "How methoxotrioxorhenium ionises, takes up an electron and breaks into ions, in the gas", "formula": "CH3O4Re", "ligands": {"OMe": "methoxo"}, "about": "Each species is calculated as one molecule in vacuum, in its lowest form found. Molecules are chosen to fill series, and some have never been made.", "series": ["The ions of ReO3X, in the gas", "The ions of ReOₙ(OMe), in the gas", "Ions by the loss of O from ReO3X, in the gas", "Ions by the loss of O from ReOₙ(OMe), in the gas", "Ions by the loss of X from ReO3X, in the gas", "Ions by the loss of OMe from ReOₙ(OMe), in the gas"], "method": {"program": "PySCF 2.15.1, with density fitting. Our own code converges most of its orbitals, by direct minimisation, moves the atoms, and does some of its sums in a faster order.", "structures": "Relaxed in ωB97X-D3(BJ) and def2-TZVP (def2-SVP on C and H past 12 atoms), with core potentials beyond Kr, and with diffuse s and p functions for an anion. Differences of its forces gave the harmonic vibrations. Hirshfeld's charges and spins rest on spherical, spin-restricted Hartree–Fock atoms in their ground configurations, with fractional fillings.", "search": "A neutral's shapes, conformers and spins were searched with the learned potential OrbMol-v2, and then with DFT. Each ion was relaxed in its likely spins, first in def2-SVP, from the neutral's structure, from forms that the potential proposed and, with up to 8 atoms, from stretched and bent ones. It's the lowest form that any start reached, even if its bonds changed. Other isomers weren't searched for, and may lie lower.", "energies": "Differences of single points on those structures, with all electrons and scalar relativity (X2C), in x2c-TZVPPall with diffuse s, p and d functions (on H, x2c-TZVPall with a diffuse s). Each electronic state is the lowest found in ωB97X-D3(BJ), and the other methods start from it. Open shells are unrestricted, and so is a singlet where that was found to lower it. The main method is ωB97M-V, whose VV10 term is added after convergence, and B2GP-PLYP is a double hybrid. Each species has the spin that is lowest in ωB97M-V, unless all three other functionals put another lower. PBE0, and r²SCAN more so, tend to spread a hole or an extra electron too widely, which makes such ions too stable. An anion counts only if it holds its electron, in ωB97M-V and at its own structure, since the energy of one that doesn't depends on the basis.", "CCSD(T)": "On BHandHLYP's determinant of the same state, in x2c-QZVPPall with diffuse s to f functions (on H, x2c-TZVPPall with diffuse s and p). The empty orbitals are cut to the natural ones with fillings over about 10⁻⁴, and MP2 adds the rest. The valence is correlated, with the outer core of groups 1 to 12 and the filled d shell of groups 13 and 14. It isn't extrapolated to a complete basis.", "shared_terms": "Every method's value includes the same spin–orbit shift, from two-component X2C with Boettger's screening, in a split-valence basis, with 30% exact and 70% non-collinear Slater exchange, whose spin part is scaled where a transition metal's spin would otherwise change. In tests that scaling itself lowered a state by up to 0.14 eV (2% of an ionisation energy), and which states had it isn't recorded. The shift can also miss much of a degenerate level's lowering, which matters most in small radicals of heavy metals. Adiabatic values and thresholds are for 0 K, with the same unscaled zero-point energies. Vertical ones have none. An affinity is positive where the anion lies below the neutral.", "neutrals_whose_search_was_refined_in_PBE0-D3(BJ)_in_dft": ["ReO3(OMe)", "ReO3", "OCH3"]}, "checks_against_measurements": ["On 24 measured vertical ionisation energies of transition metals' compounds (d⁰ and d¹⁰ halides and oxides, metallocenes and two carbonyls), ωB97M-V is off by a mean of 0.22 eV (2.3%), which passes the limit of 5% that was set beforehand, as do its trends. It had no case like this one, so this counts as unchecked.", "On 23 measured adiabatic ionisation energies of transition metals' compounds (small oxides, carbonyls, Cp compounds and three monofluorides), ωB97M-V is off by a mean of 0.22 eV (2.9%), which passes the limit of 5% that was set beforehand, as do its trends. It had no case like this one, so this counts as unchecked.", "On 36 measured adiabatic electron affinities of transition metals' compounds (mostly oxides and carbonyls, with only two halides), ωB97M-V is off by a mean of 0.20 eV (9.8%), which passes the limit of 12% that was set beforehand, as do its trends. It had no case like this one, so this counts as unchecked.", "On 14 measured vertical detachment energies (two thirds of them of metal halides' closed-shell anions), ωB97M-V is off by a mean of 0.13 eV (2.7%), but that is too few to judge. It gave no value for 1 more. Its mean signed error is -2.0%, and its largest is 0.22 eV. Its differences between related molecules are 17% off, and 5 of the 5 that are clearly not zero have the right sign. The other methods' mean errors are PBE0-D3(BJ) 11.1% on 14, r²SCAN-D4 15.0% on 14, B2GP-PLYP-D3(BJ) 5.4% on 14, CCSD(T) 1.2% on 14.", "On 16 measured thresholds of dissociative ionisation (of halomethanes, three hydrides and three carbonyls), ωB97M-V is off by a mean of 0.25 eV (2.1%), which passes the limit of 3% that was set beforehand, as do its trends. It had no case like this one, so this counts as unchecked.", "Vertical affinities and the other thresholds have no check of their own."], "check_of_the_search": "120 of these molecules, of up to 25 atoms, were drawn at random and calculated again from other starts, with twice the search. Of 63 main-group ones, 59 kept their ionisation energies and adiabatic affinity within 0.05 eV (about 0.5% of an ionisation energy), and in 1 a value changed by over 0.2 eV or only one search found the ion. Of 57 with a transition metal, 54 kept their ionisation energies and adiabatic affinity within 0.05 eV (about 0.5% of an ionisation energy), and in none a value changed by over 0.2 eV or only one search found the ion.", "check_in_a_second_code": "Psi4 1.11 repeated ωB97M-V's single points for 56 small molecules drawn at random, from its own first guess and with no search for the electronic state. Of 99 adiabatic ionisation energies and affinities, 88 agree within 0.02 eV (about 0.2% of an ionisation energy, or 1% of an affinity), and 9 differ by over 0.1 eV. In 8 of those Psi4's total energies are the higher, as they would be if it stopped in a higher state. The median difference is 0.3 meV. ", "doubts": ["Some of these results are doubtful; see the notes after them."], "ionisation": {"vertical_ionisation_energy": {"eV": {"ωB97M-V": 11.74, "PBE0-D3(BJ)": 11.53, "r²SCAN-D4": 11.28, "B2GP-PLYP-D3(BJ)": 12.09, "CCSD(T)": 11.76}, "agreement": "They agree on its sign, and span 0.81 eV (7% of ωB97M-V's).", "of_which_eV": {"spin–orbit": 0.0}}, "adiabatic_ionisation_energy": {"eV": {"ωB97M-V": 11.2, "PBE0-D3(BJ)": 11.08, "r²SCAN-D4": 11.01, "B2GP-PLYP-D3(BJ)": 11.4, "CCSD(T)": 11.27}, "agreement": "They agree on its sign, and span 0.39 eV (3% of ωB97M-V's).", "of_which_eV": {"zero-point": -0.04, "spin–orbit": 0.0}}, "the_ion's_relaxation_from_the_neutral's_structure_in_ωB97M-V_eV": -0.51, "the_orbital_that_is_emptied_in_ωB97M-V": {"percent_on": {"O 2p": 98}, "rms_radius_Å": 1.6, "without_that_electron_it_is_a": "doublet"}}, "attachment": {"vertical_electron_affinity": {"eV": {"ωB97M-V": 0.94, "PBE0-D3(BJ)": 0.82, "r²SCAN-D4": 0.69, "B2GP-PLYP-D3(BJ)": 0.38, "CCSD(T)": 0.57}, "agreement": "They agree on its sign, and span 0.56 eV (60% of ωB97M-V's).", "of_which_eV": {"spin–orbit": 0.08}}, "adiabatic_electron_affinity": {"eV": {"ωB97M-V": 1.56, "PBE0-D3(BJ)": 1.41, "r²SCAN-D4": 1.26, "B2GP-PLYP-D3(BJ)": 1.17, "CCSD(T)": 1.37}, "agreement": "They agree on its sign, and span 0.39 eV (25% of ωB97M-V's).", "of_which_eV": {"zero-point": 0.05, "spin–orbit": 0.0}}, "anion's_vertical_detachment_energy": {"eV": {"ωB97M-V": 2.39, "PBE0-D3(BJ)": 2.22, "r²SCAN-D4": 1.96, "B2GP-PLYP-D3(BJ)": 1.69, "CCSD(T)": 1.92}, "agreement": "They agree on its sign, and span 0.70 eV (29% of ωB97M-V's).", "of_which_eV": {"spin–orbit": 0.04}}, "the_ion's_relaxation_from_the_neutral's_structure_in_ωB97M-V_eV": -0.64, "the_extra_electron's_orbital_in_the_relaxed_anion_in_ωB97M-V": {"percent_on": {"Re 5d": 50, "O 2p": 36, "Re 6s": 4, "beyond the free atoms' filled and partly filled shells": 4}, "rms_radius_Å": 1.6, "without_that_electron_it_is_a": "singlet"}}, "breaking": {"a_threshold_is": "The least energy that an electron has to bring, for two parts at rest in their lowest forms. An ion can appear later than that, since no barrier or rate of breaking is calculated, and attachment happens only at the molecule's resonances, which aren't calculated either. A negative threshold means that the step gives out energy. To break a bond into neutrals or an ion pair, an electron usually has to excite the molecule first, which can take several eV more than the energy given. Only the breaks that are listed were calculated, and another, such as one within a ligand or the loss of H2 or HX, may need less.", "breaks": [{"parts": [{"species": "ReO2(OMe)", "name": "methoxodioxorhenium", "spins": {"ReO2(OMe)": "singlet", "ReO2(OMe)⁺": "doublet", "ReO2(OMe)⁻": "doublet"}, "in_ωB97M-V_eV": {"adiabatic ionisation energy": 9.16, "adiabatic electron affinity": 1.71}}, {"species": "O", "name": "oxygen atom", "spins": {"O": "triplet", "O⁺": "quartet", "O⁻": "doublet"}, "in_ωB97M-V_eV": {"adiabatic ionisation energy": 13.79, "adiabatic electron affinity": 1.47}}], "thresholds": [{"bond dissociation energy at 0 K": "ReO3(OMe) → ReO2(OMe) + O", "eV": {"ωB97M-V": 5.62, "PBE0-D3(BJ)": 5.87, "r²SCAN-D4": 6.34, "B2GP-PLYP-D3(BJ)": 6.07, "CCSD(T)": 5.83}, "agreement": "They agree on its sign, and span 0.72 eV (13% of ωB97M-V's).", "of_which_eV": {"zero-point": -0.11, "spin–orbit": -0.01}}, {"dissociative ionisation": "e⁻ + ReO3(OMe) → ReO2(OMe)⁺ + O + 2 e⁻", "eV": {"ωB97M-V": 14.78, "PBE0-D3(BJ)": 14.82, "r²SCAN-D4": 15.11, "B2GP-PLYP-D3(BJ)": 14.96, "CCSD(T)": 14.86}, "agreement": "They agree on its sign, and span 0.33 eV (2% of ωB97M-V's).", "of_which_eV": {"zero-point": -0.1, "spin–orbit": 0.02}, "dissociation_energy_of_ReO3(OMe)⁺_into_these_in_ωB97M-V_eV": 3.58}, {"dissociative ionisation": "e⁻ + ReO3(OMe) → ReO2(OMe) + O⁺ + 2 e⁻", "eV": {"ωB97M-V": 19.41, "PBE0-D3(BJ)": 19.7, "r²SCAN-D4": 20.03, "B2GP-PLYP-D3(BJ)": 19.72, "CCSD(T)": 19.33}, "agreement": "They agree on its sign, and span 0.70 eV (4% of ωB97M-V's).", "of_which_eV": {"zero-point": -0.11, "spin–orbit": -0.01}, "dissociation_energy_of_ReO3(OMe)⁺_into_these_in_ωB97M-V_eV": 8.21}, {"dissociative attachment": "e⁻ + ReO3(OMe) → ReO2(OMe)⁻ + O", "eV": {"ωB97M-V": 3.91, "PBE0-D3(BJ)": 4.24, "r²SCAN-D4": 4.77, "B2GP-PLYP-D3(BJ)": 4.59, "CCSD(T)": 4.22}, "agreement": "They agree on its sign, and span 0.86 eV (22% of ωB97M-V's).", "of_which_eV": {"zero-point": -0.15, "spin–orbit": 0.03}, "dissociation_energy_of_ReO3(OMe)⁻_into_these_in_ωB97M-V_eV": 5.46}, {"dissociative attachment": "e⁻ + ReO3(OMe) → ReO2(OMe) + O⁻", "eV": {"ωB97M-V": 4.15, "PBE0-D3(BJ)": 4.51, "r²SCAN-D4": 4.85, "B2GP-PLYP-D3(BJ)": 4.69, "CCSD(T)": 4.44}, "agreement": "They agree on its sign, and span 0.70 eV (17% of ωB97M-V's).", "of_which_eV": {"zero-point": -0.11, "spin–orbit": -0.01}, "dissociation_energy_of_ReO3(OMe)⁻_into_these_in_ωB97M-V_eV": 5.71}, {"ion pair": "e⁻ + ReO3(OMe) → ReO2(OMe)⁺ + O⁻ + e⁻", "eV": {"ωB97M-V": 13.31, "PBE0-D3(BJ)": 13.45, "r²SCAN-D4": 13.62, "B2GP-PLYP-D3(BJ)": 13.59, "CCSD(T)": 13.47}, "agreement": "They agree on its sign, and span 0.31 eV (2% of ωB97M-V's).", "of_which_eV": {"zero-point": -0.1, "spin–orbit": 0.02}}]}, {"parts": [{"species": "ReO3", "name": "rhenium trioxide", "spins": {"ReO3": "doublet", "ReO3⁺": "singlet", "ReO3⁻": "singlet"}, "in_ωB97M-V_eV": {"adiabatic ionisation energy": 10.75, "adiabatic electron affinity": 3.61}}, {"species": "OCH3", "name": "methoxy radical", "spins": {"OCH3": "doublet", "OCH3⁺": "singlet", "OCH3⁻": "singlet"}, "in_ωB97M-V_eV": {"adiabatic ionisation energy, to OCH3⁺ (rearranged)": 7.17, "adiabatic electron affinity": 1.46}, "notes": ["OCH3⁺ has 1 stretched or broken C–H bond (1.89 Å) and 1 new O–H contact at a bonding distance (0.98 Å).", "In the search's def2-SVP, the lowest form with the neutral's bonds is a triplet 3.5 eV higher, which may not be a minimum."]}], "thresholds": [{"bond dissociation energy at 0 K": "ReO3(OMe) → ReO3 + OCH3", "eV": {"ωB97M-V": 4.07, "PBE0-D3(BJ)": 4.11, "r²SCAN-D4": 4.23, "B2GP-PLYP-D3(BJ)": 4.39, "CCSD(T)": 4.2}, "agreement": "They agree on its sign, and span 0.32 eV (8% of ωB97M-V's).", "of_which_eV": {"zero-point": -0.18, "spin–orbit": 0.04}}, {"dissociative ionisation": "e⁻ + ReO3(OMe) → ReO3⁺ + OCH3 + 2 e⁻", "eV": {"ωB97M-V": 14.82, "PBE0-D3(BJ)": 14.71, "r²SCAN-D4": 14.7, "B2GP-PLYP-D3(BJ)": 14.6, "CCSD(T)": 14.6}, "agreement": "They agree on its sign, and span 0.22 eV (1% of ωB97M-V's).", "of_which_eV": {"zero-point": -0.16, "spin–orbit": 0.01}, "dissociation_energy_of_ReO3(OMe)⁺_into_these_in_ωB97M-V_eV": 3.62}, {"dissociative ionisation": "e⁻ + ReO3(OMe) → ReO3 + OCH3⁺ (rearranged) + 2 e⁻", "eV": {"ωB97M-V": 11.24, "PBE0-D3(BJ)": 11.47, "r²SCAN-D4": 11.67, "B2GP-PLYP-D3(BJ)": 11.56, "CCSD(T)": 11.34}, "agreement": "They agree on its sign, and span 0.43 eV (4% of ωB97M-V's).", "of_which_eV": {"zero-point": -0.07, "spin–orbit": 0.04}, "dissociation_energy_of_ReO3(OMe)⁺_into_these_in_ωB97M-V_eV": 0.05}, {"dissociative attachment": "e⁻ + ReO3(OMe) → ReO3⁻ + OCH3", "eV": {"ωB97M-V": 0.45, "PBE0-D3(BJ)": 0.72, "r²SCAN-D4": 1.0, "B2GP-PLYP-D3(BJ)": 1.0, "CCSD(T)": 0.7}, "agreement": "They agree on its sign, and span 0.55 eV (122% of ωB97M-V's).", "of_which_eV": {"zero-point": -0.2, "spin–orbit": 0.03}, "dissociation_energy_of_ReO3(OMe)⁻_into_these_in_ωB97M-V_eV": 2.01}, {"dissociative attachment": "e⁻ + ReO3(OMe) → ReO3 + OCH3⁻", "eV": {"ωB97M-V": 2.61, "PBE0-D3(BJ)": 2.73, "r²SCAN-D4": 2.84, "B2GP-PLYP-D3(BJ)": 2.89, "CCSD(T)": 2.66}, "agreement": "They agree on its sign, and span 0.28 eV (11% of ωB97M-V's).", "of_which_eV": {"zero-point": -0.21, "spin–orbit": 0.04}, "dissociation_energy_of_ReO3(OMe)⁻_into_these_in_ωB97M-V_eV": 4.16}, {"ion pair": "e⁻ + ReO3(OMe) → ReO3⁻ + OCH3⁺ (rearranged) + e⁻", "eV": {"ωB97M-V": 7.63, "PBE0-D3(BJ)": 8.09, "r²SCAN-D4": 8.44, "B2GP-PLYP-D3(BJ)": 8.18, "CCSD(T)": 7.84}, "agreement": "They agree on its sign, and span 0.81 eV (11% of ωB97M-V's).", "of_which_eV": {"zero-point": -0.08, "spin–orbit": 0.03}}]}], "notes": ["In ωB97M-V the lowest dissociative ionisation here is e⁻ + ReO3(OMe) → ReO3 + OCH3⁺ (rearranged) + 2 e⁻, at 11.24 eV. It's the lowest in the other methods too.", "Of the thresholds given, the lowest whose ion keeps its own bonds is e⁻ + ReO3(OMe) → ReO2(OMe)⁺ + O + 2 e⁻, at 14.78 eV.", "In ωB97M-V the lowest dissociative attachment here is e⁻ + ReO3(OMe) → ReO3⁻ + OCH3, at 0.45 eV. It's the lowest in the other methods too."]}, "structures": [{"species": "ReO3(OMe)", "spin": "singlet", "in_ωB97X-D3(BJ)": {"parts": [{"part": "Re", "count": 1, "Hirshfeld_charge_e": 0.93}, {"part": "O", "count": 3, "distances_Å": {"Re–O": 1.693}, "Hirshfeld_charge_e": -0.3}, {"part": "OMe", "count": 1, "distances_Å": {"Re–O": 1.846}, "Hirshfeld_charge_e": -0.04}], "angles_degrees": {"O–Re–O": [108, 109, 111]}, "zero_point_energy_eV": 1.428, "atoms_Å": "Re 0.000 0.000 0.000; O 1.176 -0.178 -1.205; O -0.248 1.650 0.290; O 0.463 -0.798 1.417; C -2.292 -0.326 -1.759; O -1.582 -0.748 -0.588; H -2.577 0.724 -1.664; H -3.184 -0.948 -1.833; H -1.667 -0.466 -2.644"}}, {"species": "ReO3(OMe)⁺", "spin": "doublet", "⟨S²⟩_in_ωB97M-V": 0.77, "starts_relaxed": {"by the learned potential": 20, "by DFT": 2}, "in_ωB97X-D3(BJ)": {"parts": [{"part": "Re", "count": 1, "Hirshfeld_charge_e": 1.11, "Hirshfeld_spin": -0.06}, {"part": "O", "count": 1, "distances_Å": {"Re–O": 1.84}, "Hirshfeld_charge_e": -0.02, "Hirshfeld_spin": 0.87}, {"part": "O", "count": 1, "distances_Å": {"Re–O": 1.672}, "Hirshfeld_charge_e": -0.13, "Hirshfeld_spin": 0.18}, {"part": "O", "count": 1, "distances_Å": {"Re–O": 1.663}, "Hirshfeld_charge_e": -0.15, "Hirshfeld_spin": 0.03}, {"part": "OMe", "count": 1, "distances_Å": {"Re–O": 1.771}, "Hirshfeld_charge_e": 0.19, "Hirshfeld_spin": -0.02}], "angles_degrees": {"O–Re–O": [104, 108, 109, 111, 112]}, "zero_point_energy_eV": 1.388, "atoms_Å": "Re 0.000 0.000 0.000; O 1.454 -1.113 -0.181; O 0.644 1.542 -0.064; O -0.677 -0.257 1.497; C -2.572 -0.464 -1.706; O -1.183 -0.247 -1.295; H -2.913 0.469 -2.150; H -3.148 -0.737 -0.824; H -2.542 -1.269 -2.437"}}, {"species": "ReO3(OMe)⁻", "spin": "doublet", "⟨S²⟩_in_ωB97M-V": 0.76, "starts_relaxed": {"by the learned potential": 20, "by DFT": 2}, "in_ωB97X-D3(BJ)": {"parts": [{"part": "Re", "count": 1, "Hirshfeld_charge_e": 0.64, "Hirshfeld_spin": 0.64}, {"part": "O", "count": 2, "distances_Å": {"Re–O": 1.725}, "Hirshfeld_charge_e": -0.44, "Hirshfeld_spin": 0.01}, {"part": "O", "count": 1, "distances_Å": {"Re–O": 1.77}, "Hirshfeld_charge_e": -0.45, "Hirshfeld_spin": 0.28}, {"part": "OMe", "count": 1, "distances_Å": {"Re–O": 1.934}, "Hirshfeld_charge_e": -0.3, "Hirshfeld_spin": 0.07}], "angles_degrees": {"O–Re–O": [91, 111, 112, 113, 117]}, "zero_point_energy_eV": 1.379, "atoms_Å": "Re 0.000 0.000 0.000; O 1.527 -0.019 -0.801; O -0.769 1.589 -0.129; O -0.024 -0.563 1.631; C -2.484 -0.100 -1.658; O -1.398 -0.787 -1.080; H -2.469 0.960 -1.389; H -3.426 -0.549 -1.313; H -2.440 -0.197 -2.752"}}], "notes_on_the_results": {"doubts": ["ωB97M-V is 0.47 eV from CCSD(T) for the anion's vertical detachment energy (and over 0.35 eV for the vertical electron affinity), so the main value is unsure.", "CCSD(T) is unsure, since its triples move it by 0.70 eV for e⁻ + ReO3(OMe) → ReO2(OMe)⁻ + O (and over 0.6 eV for 2 more thresholds).", "In the reference determinant of B2GP-PLYP-D3(BJ), ReO3(OMe)⁺ at the neutral's structure is a mixture of spins (⟨S²⟩ is 0.97, against 0.75 for a pure doublet), which makes B2GP-PLYP-D3(BJ) less sure."]}, "run_times": ["ωB97X-D3(BJ) relaxations of a neutral species, with its vibrations, and its single points in four functionals and with spin–orbit coupling, and its ions at that structure, its Hartree–Fock orbitals and its dipole in small fields, in PySCF, 2 runs (8 to 9 atoms): 582 to 938 s each on 8 vCPUs (AMD EPYC).", "CCSD(T) in a quadruple-zeta basis, in PySCF, 18 runs (4 to 9 atoms): 87 to 4,856 s each on 16 vCPUs (AMD EPYC, Intel Xeon).", "search over the ions' shapes, conformers and spins, with the learned potential OrbMol-v2, 4 runs (4 to 9 atoms): 25 to 35 s each on 4 vCPUs (AMD EPYC).", "ωB97X-D3(BJ) relaxations of a cation, with its vibrations, and its single points in four functionals and with spin–orbit coupling, in PySCF, 2 runs (8 to 9 atoms): 581 to 687 s each on 8 vCPUs (AMD EPYC).", "ωB97X-D3(BJ) relaxations of an anion, with its vibrations, and its single points in four functionals and with spin–orbit coupling, in PySCF, 2 runs (8 to 9 atoms): 782 to 1,662 s each on 8 vCPUs (AMD EPYC).", "search over shapes, conformers and spins, with the learned potential OrbMol-v2 (8 atoms): 43 s on 4 vCPUs (AMD EPYC).", "ωB97X-D3(BJ) relaxations of a neutral species, with its vibrations, and its single points in four functionals and with spin–orbit coupling, and its ions at that structure, its Hartree–Fock orbitals and its dipole in small fields, in PySCF, 3 runs (1 to 5 atoms): 36 to 549 s each on 4 vCPUs (AMD EPYC).", "CCSD(T) in a quadruple-zeta basis, in PySCF, 6 runs (1 to 5 atoms): 5 to 30 s each on 4 vCPUs (AMD EPYC).", "ωB97X-D3(BJ) relaxations of a cation, with its vibrations, and its single points in four functionals and with spin–orbit coupling, in PySCF, 3 runs (1 to 5 atoms): 7 to 431 s each on 4 vCPUs (AMD EPYC).", "ωB97X-D3(BJ) relaxations of an anion, with its vibrations, and its single points in four functionals and with spin–orbit coupling, in PySCF, 3 runs (1 to 5 atoms): 10 to 320 s each on 4 vCPUs (AMD EPYC)."]}